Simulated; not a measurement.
{"title": "H• breaking the last Si–Ge back bond of (*Ge)SiBr₃, from the Si side, on Ge(111), with one H on each top Ge atom", "sort": "a radical's attack on the last back bond", "process": "chemical etching, by neutral molecules or atoms in a vacuum, with no ions, light or solvent", "equation": "(*Ge)SiBr₃ + H(g) → *Ge• + SiHBr₃(g)", "notation": "A star marks an atom that is bound to the rest of the solid, a dot a dangling bond, and (g) one molecule or atom in the gas.", "surface": "Ge(111), with one H on each top Ge atom. In place of one H, a further Si atom with Br, Br and Br was bound to the surface.", "molecules": ["H, hydrogen atom"], "series": [{"series": "A radical breaks one of a surface atom's bonds (the surface: Ge(111), with one H on each top Ge atom; the site: 1; the bond: to *Ge (a back bond); the atom's end groups: Br₃; the atom's bonds to the solid: 1; the atom that the radical attacks: the reacting one; the added atom: Si)", "what_changes": "the etchant", "here": "H"}, {"series": "A radical breaks one of a surface atom's bonds (the etchant: H; the surface: Ge(111), with one H on each top Ge atom; the site: 1; the bond: to *Ge (a back bond); the atom's bonds to the solid: 1; the atom that the radical attacks: the reacting one; the added atom: Si)", "what_changes": "the atom's end groups", "here": "Br₃"}], "method": {"slab": "The slab was cut from the bulk crystal, with 3 bilayers and an H-capped back. The lowest bilayer and its H are held. For this record DFT relaxed all but the 27 held atoms of the slab's 75 (Ge₅₄SiH₁₇Br₃), in a periodic cell of 12.00 by 12.00 Å at 120° (1.25 nm²) that is 27.5 Å high.", "dft": "Plane-wave PAW DFT, with a cutoff of 510 eV (around which the plane waves fade out), a 2×2 mesh of k-points shifted from Γ by 0.5 and 0.5 of a step, Gaussian smearing of 0.01 eV and a dipole correction. Each gas is one molecule in a box, at the same cutoff. Structures were converged on r²SCAN+rVV10's own forces, to 0.03 eV/Å unless a doubt says otherwise, by our optimiser, in which a learned potential only chooses the next point. Each energy is then a single point with a search for lower electronic states, magnetic ones included. The values in HSE06-D3(BJ), rev-vdW-DF2 and RPBE are such single points on r²SCAN+rVV10's structures, and not those methods' own minima or saddles. RPBE has no dispersion term, so can put a state that dispersion binds, as it does a large adsorbed molecule, far too high.", "search": "Paths were searched with the potential PET-MAD (PET-MAD-S 1.6, learned from r²SCAN without spin), with D3(BJ) added. From 1 choice of reacting atoms it relaxed 95 poses with the bonds half made, tried to climb from 4 of them to saddles, and drove the bonds from 10 other starts, and found 10 paths, repeats included. The lowest paths, if any, were then tried in DFT. A lower path, or another reaction altogether, may exist. Any barrier between the gas and the path's start wasn't searched for in DFT. Beside those counts, a second search from 21 new starts, with another learned potential, offered DFT one further path. Paths that begin after some other reaction were refused. The lowest product was also sought by a second search, from new starts. DFT's best path from those searches began with the radical already bound, with its top at -0.93 eV from the reactants apart in r²SCAN+rVV10. In a further try DFT led the etchant to the bond along 5 open lines, which PET-MAD had helped to choose. On a line, one of the etchant's atoms was held near points 0.2 Å apart while the rest relaxed roughly, and was then let go. Saddles were sought freely from the humps of any line that ended as asked. Of 5 starts, 4 gave the step's new bonds with no other change, and 1 took the etchant to another atom or bond. The path that is given came from that try.", "clusters": "A value “on a cluster” is the slab's in HSE06-D3(BJ), plus the named method's less HSE06-D3(BJ)'s on H10Br3Ge4Si, which is cut from each structure around the reacting atoms, with H on its 9 cut bonds. A gas is its own cluster. Those runs are the DFT code's, all-electron and scalar-relativistic, with the functionals in x2c-TZVPPall with added diffuse functions, and with no counterpoise correction. Whatever the cluster leaves out, such as most of a molecule's binding by dispersion, stays the hybrid's. As a test of the cut, the change from r²SCAN+rVV10 to HSE06-D3(BJ) in the reaction energy differs by 0.21 eV between cluster and slab, or 22% of that value.", "zero_point_terms": "They are harmonic, from the vibrations of 9 atoms at and around the reacting bonds, with all the others held.", "warnings": "The optimiser's points go through the program's interface for dynamics, which can warn of a trajectory's energy whenever the search jumps to an unrelated structure. A real change of electronic state at a given structure shows against its single point, and is then listed as a doubt."}, "known_errors": ["For five abstractions of H from silanes and germane by H or Br atoms in the gas, whose measured activation energies are 0.03 to 0.22 eV, r²SCAN+rVV10 and HSE06-D3(BJ) gave no barrier, and CCSD(T) on r²SCAN+rVV10's paths was 67% too low, so all missed our mark. The highest step of one atom's removal didn't predict the measured activation energies of eight whole etches of Si and SiO₂, and missed our mark. Three of those, all by halogens or their atoms, had a stage for which no path to a stable product was found, and the other five were off by 0.8 eV on average (about 80%).", "In a random 44 steps with a whole barrier, a harder search from another seed moved that by a mean 0.04 eV (3%), and lowered no highest saddle by over 0.05 eV, but in two it found only a barrier 0.3 or 0.5 eV (5 or 48%) higher. Of eight with a partial or stray path, it lowered one by 1.05 eV (75% of those barriers' mean). Of 11 with no barrier, it gave a saddle in one. ", "Energies are electronic ones, extrapolated to no smearing, with no zero-point, thermal or entropy terms and no spin–orbit coupling. They hold for this slab and coverage, and the slab's size wasn't varied for this case."], "doubts": ["Semilocal DFT spreads an unpaired electron too widely, which usually lowers a radical's barriers, and can remove them."], "reacting_bonds": {"mechanism_searched": "The radical binds to the reacting Si atom, and the bond parts. An attack on the bond's other atom is another step.", "site_and_mechanism": "directly", "bonds_to_form": ["Si72–H76"], "bonds_to_break": ["Si72–Ge46"]}, "outcome": "No barrier was found along this path. DFT followed it to the reacted state. It starts 0.08 eV below the reactants apart, with the gas's nearest atom 2.9 Å from one of the surface's. The etchant was led in along one line, and was let go 1.9 Å from the atom at which it was aimed. From any point to a later one the energy rose by no more than 0.04 eV. The step's largest rise is from the path's end to the products apart. A free etchant may well be drawn to another atom first.", "values": [{"quantity": "barrier from the path's start to its end", "definition": "No saddle was found, in r²SCAN+rVV10. The other methods didn't test that.", "eV": {"r²SCAN+rVV10": 0.0}}, {"quantity": "largest rise", "definition": "Each method's own largest rise from one state to a later one, between the reactants and the products, among the states that it calculated. In r²SCAN+rVV10 it's from the path's end to the products apart.", "eV": {"r²SCAN+rVV10": 0.36, "HSE06-D3(BJ)": 0.6, "rev-vdW-DF2": 0.35, "RPBE": 0.0, "ωB97M-V on a cluster": 0.52}, "agreement": "The slab's 3 methods with dispersion span 0.25 eV, or 69% of r²SCAN+rVV10's value.", "zero_point_term_to_add_eV": {"r²SCAN+rVV10": 0.0}}, {"quantity": "reaction energy", "definition": "The energy of the products apart less that of the reactants apart. It's negative where the step releases energy. The surface after was relaxed from this path's end, and may not be in its lowest form.", "eV": {"r²SCAN+rVV10": -0.96, "HSE06-D3(BJ)": -0.56, "rev-vdW-DF2": -1.11, "RPBE": -1.81, "ωB97M-V on a cluster": -0.78}, "agreement": "The slab's 3 methods with dispersion agree on the sign, and span 0.55 eV, or 57% of r²SCAN+rVV10's value. RPBE, without dispersion, has the same sign as r²SCAN+rVV10.", "zero_point_term_to_add_eV": {"r²SCAN+rVV10": 0.21}}, {"quantity": "reaction energy before anything leaves", "definition": "The energy of the path's end less that of the reactants apart.", "eV": {"r²SCAN+rVV10": -1.32, "HSE06-D3(BJ)": -1.15, "rev-vdW-DF2": -1.45, "RPBE": -1.57, "ωB97M-V on a cluster": -1.3}, "agreement": "The slab's 3 methods with dispersion agree on the sign, and span 0.30 eV, or 23% of r²SCAN+rVV10's value. RPBE, without dispersion, has the same sign as r²SCAN+rVV10.", "zero_point_term_to_add_eV": {"r²SCAN+rVV10": 0.21}}, {"quantity": "desorption energy of what leaves", "definition": "The energy of the products apart less that of the path's end. It includes the surface's relaxation afterwards, and no barrier to it was searched for.", "eV": {"r²SCAN+rVV10": 0.36, "HSE06-D3(BJ)": 0.6, "rev-vdW-DF2": 0.35, "RPBE": -0.24, "ωB97M-V on a cluster": 0.52}, "agreement": "The slab's 3 methods with dispersion agree on the sign, and span 0.25 eV, or 69% of r²SCAN+rVV10's value. RPBE, without dispersion, has the opposite sign to r²SCAN+rVV10.", "zero_point_term_to_add_eV": {"r²SCAN+rVV10": 0.0}}], "notes": ["A separate search over sites and conformers found no product of this equation alone that lies more than 0.05 eV below this path's."], "states": {"about": "All of these are r²SCAN+rVV10's, unless a key names another method. An atom's number is its place in the cell, and a bonded neighbour is any atom within about 1.3 times the sum of the covalent radii, which at a saddle can be a mere contact. Energies count from the surface before the step, with any arriving gas far away. Stiff vibrations are the harmonic ones above 1300 cm⁻¹, of the atoms around the reacting bonds alone. Bader's charges are left out where their basins were doubtful, and on a slab with covalent bonds between like atoms, where their signs can mislead. Löwdin's are on another scale, and are too positive by the electrons that their orbitals miss, as their mean shows. Atoms' moments are Hirshfeld's. A slab's gap and edges are those of the whole thin slab at its k-points, surface states and underside included, so they aren't the material's own. Those points omit Γ, so they can overstate even the slab's gap, and serve only to compare states. Where a molecule has no bound empty level, its LUMO is a state of its box. The dipole is the whole cell's, and is positive where its positive end is on top.", "in_order": [{"state": "the surface before the step", "is": "a minimum", "lengths_Å": {"Si72–Ge46": 2.39}, "bonded_neighbours_Å": {"Ge46": "Si72 2.39, Ge39 2.45, Ge40 2.45, Ge37 2.45", "Si72": "Br74 2.22, Br75 2.22, Br73 2.22, Ge46 2.39"}, "loewdin_charges_e": {"Ge46": -0.03, "Si72": 0.71, "mean of all atoms": 0.03}, "gap_eV": {"r²SCAN+rVV10": 1.49, "HSE06-D3(BJ)": 1.83}, "band_edges_from_the_vacuum_eV": {"r²SCAN+rVV10": {"highest_filled": -4.96, "lowest_empty": -3.47}, "HSE06-D3(BJ)": {"highest_filled": -5.15, "lowest_empty": -3.32}}, "dipole_e_Å": -0.18}, {"state": "the arriving gas", "is": "an atom of H", "bonded_neighbours_Å": {"H76": "none"}, "loewdin_charges_e": {"H76": 0.0, "mean of all atoms": 0.0}, "moments_muB": {"molecule": 1.0, "H76": 1.0}}, {"state": "the path's start", "is": "no minimum, but the outer end of the line along which the etchant was led", "energy_eV": -0.08, "lengths_Å": {"Si72–H76": 4.03, "Si72–Ge46": 2.38}}, {"state": "the path's end", "is": "a minimum", "energy_eV": -1.32, "lengths_Å": {"Si72–H76": 1.47, "Si72–Ge46": 3.7}, "stiff_vibrations_per_cm": [2271], "bonded_neighbours_Å": {"Ge46": "Ge39 2.43, Ge40 2.43, Ge37 2.44", "Si72": "H76 1.47, Br74 2.20, Br75 2.20, Br73 2.20", "H76": "Si72 1.47"}, "loewdin_charges_e": {"Ge46": 0.0, "Si72": 0.85, "H76": -0.09, "mean of all atoms": 0.03}, "moments_muB": {"cell": 1.0, "Ge46": 0.49}, "gap_eV": {"r²SCAN+rVV10": 0.6, "HSE06-D3(BJ)": 0.93}, "dipole_e_Å": -0.08}, {"state": "the surface after the step", "is": "a minimum", "bonded_neighbours_Å": {"Ge46": "Ge39 2.44, Ge40 2.44, Ge37 2.44"}, "loewdin_charges_e": {"Ge46": 0.02, "mean of all atoms": 0.03}, "moments_muB": {"cell": 1.0, "Ge46": 0.54}, "gap_eV": {"r²SCAN+rVV10": 0.57, "HSE06-D3(BJ)": 0.9}, "band_edges_from_the_vacuum_eV": {"r²SCAN+rVV10": {"highest_filled": -4.7, "lowest_empty": -4.14}, "HSE06-D3(BJ)": {"highest_filled": -4.86, "lowest_empty": -3.96}}, "dipole_e_Å": -0.01}, {"state": "the leaving gas", "is": "a molecule of SiHBr₃", "lengths_Å": {"Si72–H76": 1.47}, "stiff_vibrations_per_cm": [2281], "bonded_neighbours_Å": {"Si72": "H76 1.47, Br73 2.20, Br74 2.20, Br75 2.20", "H76": "Si72 1.47"}, "loewdin_charges_e": {"Si72": 0.87, "H76": -0.07, "mean of all atoms": 0.06}, "homo_lumo_gap_eV": {"r²SCAN+rVV10": 5.87, "HSE06-D3(BJ)": 6.57}}]}, "structures": {"about": "Positions in Å of the reacting groups and the atoms that hold them, with the vacuum along +z. The minima and saddles are r²SCAN+rVV10's. The slab is periodic in its plane, so two bonded atoms may be printed a cell apart.", "the path's start": "Ge37 1.99 8.09 14.08; Ge39 4.01 4.59 14.08; Ge40 6.03 8.09 14.08; Ge46 4.01 6.92 14.84; Si72 4.00 6.92 17.22; Br73 2.22 5.89 18.06; Br74 5.79 5.89 18.05; Br75 4.00 8.98 18.06; H76 0.70 8.80 18.55", "the path's end": "Ge37 2.01 8.08 14.07; Ge39 4.00 4.62 14.06; Ge40 6.01 8.07 14.07; Ge46 4.01 6.92 14.86; Si72 3.74 7.94 18.41; Br73 2.50 6.12 18.33; Br74 5.87 7.39 18.43; Br75 3.24 9.10 20.20; H76 3.47 8.76 17.22"}, "run_times": ["relaxations with the learned potential PET-MAD and D3(BJ) (75 atoms): 39 s on 8 vCPUs (Intel Xeon).", "r²SCAN+rVV10 relaxation, with the learned potential PET-MAD choosing the steps, 8 runs (71 to 76 atoms): 75 to 1,016 s each on 16 vCPUs (AMD EPYC, Intel Xeon).", "r²SCAN+rVV10 single point, with a search for lower electronic states, 14 runs (71 to 76 atoms): 153 to 577 s each on 16 vCPUs (AMD EPYC, AMD EPYC 9755, Intel Xeon, Intel Xeon Platinum 8375C).", "search for the step's paths with the learned potential PET-MAD and D3(BJ) (76 atoms): 1,063 s on 16 vCPUs (Intel Xeon).", "starts for a second search with the learned potential PET-MAD and D3(BJ) (76 atoms): 68 s on 8 vCPUs (Intel Xeon).", "searches for saddles and their ends with a learned potential, and not DFT (76 atoms): 23 s on one shared H100.", "single points on a second search's paths with the learned potential PET-MAD and D3(BJ) (76 atoms): 40 s on 4 vCPUs (AMD EPYC).", "r²SCAN+rVV10 relaxation of a molecule in the DFT code, with the learned potential PET-MAD choosing the steps, 4 runs (1 to 5 atoms): 17 to 36 s each on 8 vCPUs (AMD EPYC, AMD EPYC 9755).", "r²SCAN+rVV10 single point of a molecule in the DFT code, with a search for lower electronic states, 4 runs (1 to 5 atoms): 21 to 39 s each on 8 vCPUs (AMD EPYC, AMD EPYC 9755).", "r²SCAN+rVV10 search for saddles and their ends in the DFT code, with the learned potential PET-MAD choosing the steps (76 atoms): 18,322 s on 16 vCPUs (Intel Xeon).", "search for the lowest product with the learned potential PET-MAD and D3(BJ) (76 atoms): 116 s on 16 vCPUs (AMD EPYC).", "first guesses at the step's saddles with the learned potential PET-MAD and D3(BJ) (76 atoms): 117 s on 16 vCPUs (AMD EPYC).", "relaxations with a learned potential, and not DFT (71 atoms): 5 s on one shared H100.", "checks of the proposed structures with the learned potential PET-MAD and D3(BJ) (76 atoms): 41 s on 8 vCPUs (AMD EPYC).", "rev-vdW-DF2 single point, with a search for lower electronic states, 3 runs (71 to 76 atoms): 70 to 571 s each on 16 vCPUs (AMD EPYC, Intel Xeon).", "RPBE single point, with a search for lower electronic states, 3 runs (71 to 76 atoms): 58 to 404 s each on 16 vCPUs (AMD EPYC, Intel Xeon).", "HSE06-D3(BJ) single point, with a search for lower electronic states, 3 runs (71 to 76 atoms): 20 to 23 s each on one H100.", "rev-vdW-DF2 single point of a molecule in the DFT code, with a search for lower electronic states, 2 runs (1 to 5 atoms): 11 to 23 s each on 8 vCPUs (AMD EPYC).", "RPBE single point of a molecule in the DFT code, with a search for lower electronic states, 2 runs (1 to 5 atoms): 8 to 14 s each on 8 vCPUs (AMD EPYC).", "HSE06-D3(BJ) single point of a molecule in the DFT code, with a search for lower electronic states, 2 runs (1 to 5 atoms): 8 to 28 s each on 8 vCPUs (AMD EPYC).", "rev-vdW-DF2 single points on 5 structures in the DFT code, with a search for lower electronic states (76 atoms): 1,718 s on 16 vCPUs (Intel Xeon).", "RPBE single points on 5 structures in the DFT code, with a search for lower electronic states (76 atoms): 533 s on 16 vCPUs (AMD EPYC).", "HSE06-D3(BJ) single points on 5 structures in the DFT code, with a search for lower electronic states (76 atoms): 106 s on one H100.", "r²SCAN+rVV10 force constants by finite differences in the DFT code, 9 runs (71 to 76 atoms): 892 to 2,909 s each on 16 vCPUs (AMD EPYC, AMD EPYC 9755, Intel Xeon, Intel Xeon 6975P-C).", "r²SCAN+rVV10 force constants by finite differences in the DFT code, 2 runs (1 to 5 atoms): 29 to 91 s each on 8 vCPUs (AMD EPYC).", "ωB97M-V single point, with a search for lower electronic states (76 atoms): 69 s on one H100.", "search for open lines to the bond with the learned potential PET-MAD and D3(BJ) (76 atoms): 251 s on 16 vCPUs (AMD EPYC).", "r²SCAN+rVV10 search for a direct attack in the DFT code, with the learned potential PET-MAD choosing the steps, 5 runs (76 atoms): 1,473 to 5,123 s each on 16 vCPUs (AMD EPYC 9755, Intel Xeon, Intel Xeon 6975P-C).", "rev-vdW-DF2 single points on 3 structures in the DFT code, with a search for lower electronic states (76 atoms): 570 s on 16 vCPUs (AMD EPYC 9755).", "RPBE single points on 3 structures in the DFT code, with a search for lower electronic states (76 atoms): 486 s on 16 vCPUs (Intel Xeon 6975P-C).", "HSE06-D3(BJ) single points on 3 structures in the DFT code, with a search for lower electronic states (76 atoms): 62 s on one H100.", "single points of a molecule or a capped cluster in HSE06-D3(BJ), ωB97M-V, r²SCAN+rVV10, in a triple-zeta basis, in the DFT code, 6 runs (1 to 18 atoms): 4 to 59 s each on 8 vCPUs (AMD EPYC, AMD EPYC 9755)."]}